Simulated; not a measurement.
{"series": "F on the dangling bonds in a stack of HfO₂/SiO₂ on Si₀.₇₅Ge₀.₂₅(001)", "what_changes": "the site", "about": "These values are gathered from the members' own records, and the series may have further members that aren't given here. A pair of members is compared in the methods that have both. The methods disagree on it if two put it in opposite orders, each by more than any stated margin, and it's otherwise too close to tell if one is within that margin. Signs are counted likewise. A percentage is null where the mean size is within the margin. Agreement between methods doesn't show that they're right.", "quantities": [{"quantity": "the binding energy against the free atoms or radicals, in eV, with the Fermi level at mid-gap in Si₀.₇₅Ge₀.₂₅", "methods_and_checks": ["Plane-wave PAW DFT, with waves that fade out about a cutoff of 510 eV and end at 561, the one k-point (¼, ¼, ¼) and 0.01 eV of Gaussian smearing. The meta-GGA r²SCAN and the screened hybrid HSE06 each relaxed all the atoms, at a fixed lattice. The learned potential PET-MAD proposed the forms. Each defect is in its lowest held charge, and a group such as OH is whole unless a note says otherwise. A layer's band edges are calculated apart, in the same functional on a k-mesh, and lined up by the potential at its inner atoms. They are the bulk material's, and lack a thin layer's confinement, though a monolayer's are those of the lone sheet. A crystal's have r²SCAN's shift from spin–orbit coupling, which nothing else has, and a glass's lie in the tails of its bands. Against 10 measured activation energies of H₂'s reaction with dangling bonds and of the H's loss, with zero-point terms, HSE06 was 0.35 eV off on average (16% of their size). That missed our marks, but beat predicting no change between like cases. The others' mean misses were: HISS 0.36 eV (17%), r²SCAN 0.39 eV (18%). At the Si and Ge of a channel, its barriers counted from H₂ in the gas were on average 0.33 eV too low (21%), and its energies to free an H atom 0.48 eV too high (18%). Some of the measured barriers count from H₂ dissolved in the oxide, which could move that first error by 0.1 eV (6%) either way. Those are all in Si, SiGe, SiC or SiO₂, and no other material's, passivant's or step's energy was checked. r²SCAN's anharmonic X–H stretches were on average 2.6% from 12 measured ones, some of them on free surfaces. That failed our check, as it did no better between like cases than predicting no change. Against 10 measured levels of dangling bonds at Si and SiC under SiO₂, HSE06 was 0.58 eV off on average (28% of the gap). That failed our check, as it did no better between like cases than predicting no change. On Si its +1/0 levels were on average 0.31 eV too low (28%), and its 0/−1 levels 0.13 eV too high (12%). On SiC those of a C adatom over a second-layer C, which may not be the measured centre, were 2.01 eV too high (62%). Against 46 measured levels of main-group defects in bulk crystals, placed in the middle of such stacks' channels, HSE06 gave a value for 43, and was 0.13 eV off on average (7% of the gap). That missed our marks, but beat predicting no change between like cases. Against 24 measured levels of transition metals placed likewise, HSE06 was 0.18 eV off on average (13% of the gap). That passed our check. Against 9 measured levels in insulators, which are less surely assigned, HSE06 gave a value for 7, and was 0.54 eV off on average (8% of the insulator's calculated gap), mostly too low. That missed our marks, but beat predicting no change between like cases. Against 36 measured valence offsets at insulators, HSE06 was 0.73 eV off on average (36% of their size), mostly too low. That missed our marks, but beat predicting no change between like cases. HSE06's isotropic hyperfine couplings were a median of 22% from 9 measured ones. That missed our marks, but beat predicting no change between like cases. For HfO₂/SiO₂ on Si₀.₇₅Ge₀.₂₅(001), the HSE06 barrier for holes from amorphous HfO₂ into amorphous SiO₂, as a mean over its interfaces, is 0.54 eV (53%) under the median of 2 laboratories' measurements. "], "members": [{"member": "a dangling bond on Si, backed by one Ge, one O and one Si, at H102, 0.6 Å into the Si₀.₇₅Ge₀.₂₅ from interface 1, the upper (001) face of Si₀.₇₅Ge₀.₂₅ under SiO₂", "note": "The stack was built round an H atom at this site, so a larger passivant may have less room than one that was there as the insulator grew.", "HSE06": 5.95, "HISS": 6.09, "r²SCAN": 6.13}, {"member": "a dangling bond on Si, backed by two Ge and one O, at H114, 0.4 Å into the Si₀.₇₅Ge₀.₂₅ from interface 4, the lower (001) face of Si₀.₇₅Ge₀.₂₅ under SiO₂", "note": "The stack was built round an H atom at this site, so a larger passivant may have less room than one that was there as the insulator grew.", "HSE06": 6.23, "HISS": 6.36, "r²SCAN": 6.37}, {"member": "a dangling bond on Si, backed by two Ge and one Si, at H116, 0.6 Å into the Si₀.₇₅Ge₀.₂₅ from interface 4, the lower (001) face of Si₀.₇₅Ge₀.₂₅ under SiO₂", "note": "The stack was built round an H atom at this site, so a larger passivant may have less room than one that was there as the insulator grew.", "HSE06": 5.35, "HISS": 5.49, "r²SCAN": 5.52}, {"member": "a dangling bond on Si, backed by two Si and one Ge, at H104, 0.5 Å into the Si₀.₇₅Ge₀.₂₅ from interface 1, the upper (001) face of Si₀.₇₅Ge₀.₂₅ under SiO₂", "note": "The stack was built round an H atom at this site, so a larger passivant may have less room than one that was there as the insulator grew.", "HSE06": 5.69, "HISS": 5.79, "r²SCAN": 5.8}], "agreement": {"margin": 0.05, "all methods": {"on_each_member's_sign": {"agree": 4, "disagree": 0}, "on_each_pair's_order": {"agree": 6, "disagree": 0}}, "HISS against HSE06": {"on_each_member's_sign": {"agree": 4, "disagree": 0}, "on_each_pair's_order": {"agree": 6, "disagree": 0}, "mean_difference": 0.127, "mean_absolute_difference_as_percent_of_the_mean_size": 2.2, "mean_absolute_difference_in_changes_between_members_as_percent_of_their_mean_size": 4.5}, "r²SCAN against HSE06": {"on_each_member's_sign": {"agree": 4, "disagree": 0}, "on_each_pair's_order": {"agree": 6, "disagree": 0}, "mean_difference": 0.15, "mean_absolute_difference_as_percent_of_the_mean_size": 2.6, "mean_absolute_difference_in_changes_between_members_as_percent_of_their_mean_size": 8.3}}}, {"quantity": "the energy that passivation takes up, in eV, with atoms exchanged with their elements and the Fermi level at mid-gap in Si₀.₇₅Ge₀.₂₅", "methods_and_checks": ["Plane-wave PAW DFT, with waves that fade out about a cutoff of 510 eV and end at 561, the one k-point (¼, ¼, ¼) and 0.01 eV of Gaussian smearing. The meta-GGA r²SCAN and the screened hybrid HSE06 each relaxed all the atoms, at a fixed lattice. The learned potential PET-MAD proposed the forms. Each defect is in its lowest held charge, and a group such as OH is whole unless a note says otherwise. A layer's band edges are calculated apart, in the same functional on a k-mesh, and lined up by the potential at its inner atoms. They are the bulk material's, and lack a thin layer's confinement, though a monolayer's are those of the lone sheet. A crystal's have r²SCAN's shift from spin–orbit coupling, which nothing else has, and a glass's lie in the tails of its bands. Against 10 measured activation energies of H₂'s reaction with dangling bonds and of the H's loss, with zero-point terms, HSE06 was 0.35 eV off on average (16% of their size). That missed our marks, but beat predicting no change between like cases. The others' mean misses were: HISS 0.36 eV (17%), r²SCAN 0.39 eV (18%). At the Si and Ge of a channel, its barriers counted from H₂ in the gas were on average 0.33 eV too low (21%), and its energies to free an H atom 0.48 eV too high (18%). Some of the measured barriers count from H₂ dissolved in the oxide, which could move that first error by 0.1 eV (6%) either way. Those are all in Si, SiGe, SiC or SiO₂, and no other material's, passivant's or step's energy was checked. r²SCAN's anharmonic X–H stretches were on average 2.6% from 12 measured ones, some of them on free surfaces. That failed our check, as it did no better between like cases than predicting no change. Against 10 measured levels of dangling bonds at Si and SiC under SiO₂, HSE06 was 0.58 eV off on average (28% of the gap). That failed our check, as it did no better between like cases than predicting no change. On Si its +1/0 levels were on average 0.31 eV too low (28%), and its 0/−1 levels 0.13 eV too high (12%). On SiC those of a C adatom over a second-layer C, which may not be the measured centre, were 2.01 eV too high (62%). Against 46 measured levels of main-group defects in bulk crystals, placed in the middle of such stacks' channels, HSE06 gave a value for 43, and was 0.13 eV off on average (7% of the gap). That missed our marks, but beat predicting no change between like cases. Against 24 measured levels of transition metals placed likewise, HSE06 was 0.18 eV off on average (13% of the gap). That passed our check. Against 9 measured levels in insulators, which are less surely assigned, HSE06 gave a value for 7, and was 0.54 eV off on average (8% of the insulator's calculated gap), mostly too low. That missed our marks, but beat predicting no change between like cases. Against 36 measured valence offsets at insulators, HSE06 was 0.73 eV off on average (36% of their size), mostly too low. That missed our marks, but beat predicting no change between like cases. HSE06's isotropic hyperfine couplings were a median of 22% from 9 measured ones. That missed our marks, but beat predicting no change between like cases. For HfO₂/SiO₂ on Si₀.₇₅Ge₀.₂₅(001), the HSE06 barrier for holes from amorphous HfO₂ into amorphous SiO₂, as a mean over its interfaces, is 0.54 eV (53%) under the median of 2 laboratories' measurements. "], "members": [{"member": "a dangling bond on Si, backed by one Ge, one O and one Si, at H102, 0.6 Å into the Si₀.₇₅Ge₀.₂₅ from interface 1, the upper (001) face of Si₀.₇₅Ge₀.₂₅ under SiO₂", "note": "The stack was built round an H atom at this site, so a larger passivant may have less room than one that was there as the insulator grew.", "HSE06": -5.18, "HISS": -5.44, "r²SCAN": -5.28}, {"member": "a dangling bond on Si, backed by two Ge and one O, at H114, 0.4 Å into the Si₀.₇₅Ge₀.₂₅ from interface 4, the lower (001) face of Si₀.₇₅Ge₀.₂₅ under SiO₂", "note": "The stack was built round an H atom at this site, so a larger passivant may have less room than one that was there as the insulator grew.", "HSE06": -5.45, "HISS": -5.72, "r²SCAN": -5.51}, {"member": "a dangling bond on Si, backed by two Ge and one Si, at H116, 0.6 Å into the Si₀.₇₅Ge₀.₂₅ from interface 4, the lower (001) face of Si₀.₇₅Ge₀.₂₅ under SiO₂", "note": "The stack was built round an H atom at this site, so a larger passivant may have less room than one that was there as the insulator grew.", "HSE06": -4.57, "HISS": -4.84, "r²SCAN": -4.66}, {"member": "a dangling bond on Si, backed by two Si and one Ge, at H104, 0.5 Å into the Si₀.₇₅Ge₀.₂₅ from interface 1, the upper (001) face of Si₀.₇₅Ge₀.₂₅ under SiO₂", "note": "The stack was built round an H atom at this site, so a larger passivant may have less room than one that was there as the insulator grew.", "HSE06": -4.91, "HISS": -5.15, "r²SCAN": -4.95}], "agreement": {"margin": 0.05, "all methods": {"on_each_member's_sign": {"agree": 4, "disagree": 0}, "on_each_pair's_order": {"agree": 6, "disagree": 0}}, "HISS against HSE06": {"on_each_member's_sign": {"agree": 4, "disagree": 0}, "on_each_pair's_order": {"agree": 6, "disagree": 0}, "mean_difference": -0.26, "mean_absolute_difference_as_percent_of_the_mean_size": 5.2, "mean_absolute_difference_in_changes_between_members_as_percent_of_their_mean_size": 3.4}, "r²SCAN against HSE06": {"on_each_member's_sign": {"agree": 4, "disagree": 0}, "on_each_pair's_order": {"agree": 6, "disagree": 0}, "mean_difference": -0.0725, "mean_absolute_difference_as_percent_of_the_mean_size": 1.4, "mean_absolute_difference_in_changes_between_members_as_percent_of_their_mean_size": 7.2}}}]}